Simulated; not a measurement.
{"formula": "Tl2PuTe3", "space_group": "C2/m", "property": "altermagnetism and spin splitting", "method": {"name": "r²SCAN+rVV10", "program": "dft", "known_error": "Its classing of a given order agreed with a second analysis for all 137 antiferromagnets in our tests, so it is as sure as the calculated order and structure."}, "notes": ["These values belong to the calculated collinear order, which may well not be the real one, and another order would have others.", "The values leave out spin–orbit coupling.", "The remaining notes are on the crystal's structure and ground state.", "A partly filled 5f shell has several states in r²SCAN, and a calculation can end in one that is up to 0.1 eV per atom above the lowest, with another gap and another ranking of the magnetic orders. In our tests, r²SCAN's volumes for metals with moments on plutonium ran from 6% too small to 10% too large.", "The moments on plutonium are the spins alone, without the orbital moment, which opposes the spin and is usually as large or larger. The real moments on plutonium, and their order, may be quite different, and in many such metals they vanish. With five 5f electrons plutonium's real moment is about 1 μB at most, and with six it is zero, so a larger spin here doesn't mean a larger real moment.", "DFT can miss strong correlation in the 5f bands of plutonium, so the real states at the Fermi level may be quite different.", "r²SCAN+rVV10 can give a metal moments that are too large, or that the real one lacks, and can choose the wrong order."], "values": {"is_altermagnet": false, "largest_spin_moment_within_a_sphere_μB": 4.68}, "structure": {"cell": {"a": 7.841, "b": 13.765, "c": 8.216, "beta": 107.93}, "sites": [["Tl", "2a", 0, 0, 0], ["Tl", "2d", 0, 0.5, 0.5], ["Tl", "4g", 0, 0.3454, 0], ["Pu", "4h", 0, 0.1709, 0.5], ["Te", "4i", 0.2104, 0, 0.712], ["Te", "8j", 0.2428, 0.1801, 0.2698]], "relaxed_in": "r²SCAN+rVV10", "starting_structure": "a calculated one from the Alexandria database"}, "ground_state": {"method": "r²SCAN+rVV10", "program": "dft", "energy_above_hull_meV_per_atom": 45, "magnetic_order": "antiferromagnetic"}, "notes_on_the_results": {"notes": ["In the calculated order, spins are parallel out to 7.92 Å, and opposed in all of the Pu–Pu pairs at 8.22 Å and in all at 8.23 Å. The real crystal's pattern can be another.", "It isn't an altermagnet, since a translation takes one spin's atoms to the other's, which makes the two spins' bands the same at every k-point. None of the orders that were searched is one."]}}